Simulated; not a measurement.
{"formula": "La2Ni3PtAs4", "space_group": "P-4m2", "property": "electric field gradients and quadrupole couplings", "method": {"name": "r²SCAN", "program": "our DFT code", "known_error": "In our tests on 74 crystals, 83 quadrupole couplings of various elements lay typically 10% from the measured ones, and within 25% four times in five, though small ones can be far off."}, "notes": ["The gradients are for atoms at rest. Vzz is the tensor's principal value of largest size. A coupling is the size of eQVzz/h, for the isotope's tabulated quadrupole moment Q (Stone, IAEA, INDC(NDS)-0833, 2021). A site's number counts its element's sites in the structure's order.", "Spin–orbit coupling is left out, which can move the gradients at and beside Pt. In our tests it moved some heavy elements' by next to nothing, and Bi's in Bi₂Se₃ by over half."], "caution": "Some of these results are doubtful; see the notes after them.", "structure": {"cell": {"a": 4.315, "c": 9.509}, "sites": [["La", "2g", 0, 0.5, 0.253], ["Ni", "1a", 0, 0, 0], ["Ni", "2g", 0, 0.5, 0.6104], ["Pt", "1b", 0.5, 0.5, 0], ["As", "1c", 0.5, 0.5, 0.5], ["As", "1d", 0, 0, 0.5], ["As", "2g", 0, 0.5, 0.8623]], "relaxed_in": "r²SCAN", "starting_structure": "a calculated one from the Alexandria database"}, "values": {"sites": {"La": {"Vzz_1e21_V_per_m2": -2.33, "asymmetry": 0.69, "isotope": "139La", "quadrupole_coupling_size_MHz": 11.6, "highest_NQR_line_MHz": 2.36}, "Ni1": {"Vzz_1e21_V_per_m2": 1.41, "asymmetry": 0.0, "isotope": "61Ni", "quadrupole_coupling_size_MHz": 5.51, "highest_NQR_line_MHz": 2.76}, "Ni2": {"Vzz_1e21_V_per_m2": -0.51, "asymmetry": 0.61, "isotope": "61Ni", "quadrupole_coupling_size_MHz": 1.98, "highest_NQR_line_MHz": 1.05}, "Pt": {"Vzz_1e21_V_per_m2": null}, "As1": {"Vzz_1e21_V_per_m2": -11.1, "asymmetry": 0.0, "Vzz_axis": "along c", "isotope": "75As", "quadrupole_coupling_size_MHz": 83.1, "highest_NQR_line_MHz": 41.6}, "As2": {"Vzz_1e21_V_per_m2": -11.4, "asymmetry": 0.0, "Vzz_axis": "along c", "isotope": "75As", "quadrupole_coupling_size_MHz": 85.7, "highest_NQR_line_MHz": 42.8}, "As3": {"Vzz_1e21_V_per_m2": -3.25, "asymmetry": 0.64, "Vzz_axis": "at right angles to c", "isotope": "75As", "quadrupole_coupling_size_MHz": 24.4, "highest_NQR_line_MHz": 13.0}}}, "ground_state": {"method": "r²SCAN", "program": "our DFT code", "energy_above_hull_meV_per_atom": 38, "magnetic_order": "none"}, "notes_on_the_results": {"notes": ["In 10²¹ V/m², Vzz comes out as −1.5 (asymmetry 0.00) at Pt. That isn't given as a value, since it's what is left of large parts that cancel, on which our codes have disagreed.", "By Löwdin's projections, As1's p orbital along the axis of Vzz holds 1.33 electrons, and the two across it 1.16 each on average; As2's p orbital along the axis of Vzz holds 1.33 electrons, and the two across it 1.16 each on average; As3's p orbital along the axis of Vzz holds 1.30 electrons, and the two across it 1.25 each on average. These counts move charge from anions to cations, so they compare only between sites with like neighbours, and to about 0.03 electron. In our tests an imbalance of under 0.2 electron followed the gradient poorly.", "The gradient at Ni1 and Ni2 is less sure than the known error says. In our repeats of gradients over 0.3 × 10²¹ V/m² that passed our other checks, our DFT code's and VASP's sizes differed by over a quarter at 17 of 48 sites of Ni and 12 of 44 of Ir, against 4% of all others.", "At La, Ni1 and Ni2, a coarser mesh of k-points may change the gradient by up to a quarter, or by 0.04 × 10²¹ V/m² where it is small."]}, "run_times": {"this_property": ["Our DFT code, r²SCAN single point with electric field gradients, 2 runs (10 atoms): 23 s (1,152 k-points) and 41 s (2,250 k-points) on 16 vCPUs (AMD EPYC).", "Our DFT code, r²SCAN single point (10 atoms, 486 k-points): 51 s on 4 vCPUs (AMD EPYC).", "Together these used 20 vCPU-minutes."]}}